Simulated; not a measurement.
{"formula": "FeInGaF6", "space_group": "C2", "property": "electronic permittivity and Born charges", "method": {"name": "HSE06 perturbation theory, with the ions held, on the structure from r²SCAN+U (U = 2.5 eV on Fe), in its magnetic order", "program": "dft", "known_error": "In our tests of HSE06 on 15 magnetic insulators, beside four in which it gave no value or didn't finish, the electronic permittivity was typically 6% from the measured one, and no crystal's mean error was much over 10%, except in two compounds of Eu, whose values were 20 and 51% too high."}, "notes": ["The indices and the reflectance, at normal incidence, hold well below the gap and above the vibrations, and the polarisability is by Clausius and Mossotti's relation. A single permittivity is a mean over directions, and the single index and the reflectance follow from the mean electronic permittivity. The principal indices are listed lowest first, and the birefringence is their spread.", "Tensors have x along a and y in the plane of a and b, and a Born tensor is that of the atom at its site's listed position, with a row for each direction of the field. An element's sites are numbered in the structure's order.", "The structure's stability wasn't tested in HSE06.", "The remaining notes are on the crystal's structure and ground state.", "The crystal's structure is within 0.1 Å of space group P312.", "In our tests on five chlorides and bromides, the gap in r²SCAN with a U was up to 1.5 eV too narrow. We have tested no fluoride, whose gap may be several eV too narrow.", "r²SCAN+U can choose the wrong magnetic order, or give one to a crystal that really has none.", "With a U, an order of the d orbitals can distort a crystal far more than it really does."], "caution": "The crystal's structure or ground state is in some doubt; see the notes after the results.", "values": {"electronic_permittivity": 2.45, "refractive_index": 1.57, "principal_refractive_indices": [1.562, 1.565, 1.568], "birefringence": 0.006, "reflectance_below_the_gap": 0.049, "electronic_polarisability_Å3_per_formula_unit": 11.4, "electronic_permittivity_tensor": [[2.44, 0, 0], [0, 2.45, 0], [0, 0, 2.46]], "born_charges_e": [{"site": "Fe", "mean": 2.26, "tensor": [[2.38, 0, -0.05], [0, 2.48, 0], [-0.04, 0, 1.91]]}, {"site": "In", "mean": 1.7, "tensor": [[1.43, 0, 0], [0, 1.48, 0], [0.01, 0, 2.2]]}, {"site": "Ga", "mean": 3.11, "tensor": [[3.22, 0, 0], [0, 3.28, 0], [-0.01, 0, 2.84]]}, {"site": "F1", "mean": -1.18, "tensor": [[-1.1, 0.06, 0.48], [0.05, -1.28, -0.05], [0.46, -0.03, -1.16]]}, {"site": "F2", "mean": -1.18, "tensor": [[-1.14, -0.08, -0.2], [-0.11, -1.22, 0.43], [-0.19, 0.44, -1.16]]}, {"site": "F3", "mean": -1.18, "tensor": [[-1.27, 0.06, -0.26], [0.01, -1.11, -0.41], [-0.25, -0.37, -1.15]]}]}, "structure": {"cell": {"a": 5.357, "b": 9.316, "c": 5.87, "beta": 90.08}, "sites": [["Fe", "2a", 0, 0, 0], ["In", "2b", 0, 0.6645, 0.5], ["Ga", "2a", 0, 0.3333, 0], ["F", "4c", 0.121, 0.1781, 0.8196], ["F", "4c", 0.1656, 0.47, 0.8154], ["F", "4c", 0.2027, 0.8473, 0.8228]], "relaxed_in": "r²SCAN+U (U = 2.5 eV on Fe)", "starting_structure": "a calculated one from the Alexandria database"}, "ground_state": {"method": "r²SCAN+U", "program": "dft", "energy_above_hull_meV_per_atom": 37, "magnetic_order": "ferromagnetic", "kind_of_order_is_decided_in_this_method": false}, "notes_on_the_results": {"notes": ["The remaining notes are on the crystal's structure and ground state.", "The crystal's relaxation began in space group P312 with 9 atoms in the primitive cell, and didn't keep that symmetry.", "The magnetic order is undecided, since the lowest states are too close to rank with confidence.", "The gap depends on the order: in r²SCAN+U and on the same k-points, another state, with opposed spins and no net moment, has a gap that is 0.06 eV wider."]}, "run_times": {"this_property": ["HSE06 single point (9 atoms, 3×3×3 k-mesh, spin-polarised): 2.1 min on 16 vCPUs (AMD EPYC).", "HSE06 DFPT permittivity and Born charges with their ground state (9 atoms, 3×3×3 k-mesh, further k-points of its own for the field's response, spin-polarised): 3.2 min on 16 vCPUs (AMD EPYC).", "Together these used 84 vCPU-minutes."]}}